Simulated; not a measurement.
{"formula": "In2Se2S", "space_group": "I4_1md", "property": "dielectric response", "method": {"name": "r²SCAN perturbation theory for the field, and r²SCAN+rVV10 finite displacements for the vibrations, at 0 K", "program": "dft", "known_error": "In our tests against measurements, in r²SCAN, electronic permittivities of main-group and closed-shell compounds were typically 4% too high (65 crystals), and static ones under 20 were 4% off (85, mostly measured at room temperature)."}, "notes": ["The indices and the reflectance, at normal incidence, hold well below the gap and above the vibrations, and the polarisability is by Clausius and Mossotti's relation. A single permittivity is a mean over directions, and the single index and the reflectance follow from the mean electronic permittivity. The principal indices are listed lowest first, and the birefringence is their spread.", "Tensors have x along a and y in the plane of a and b, and a Born tensor is that of the atom at its site's listed position, with a row for each direction of the field.", "The listed frequencies are harmonic, at Γ and transverse, with each degenerate set given once. Stability away from Γ wasn't calculated.", "The static permittivity is for a cell that keeps its shape, so it leaves out any part from a piezoelectric strain.", "The remaining notes are on the crystal's structure and ground state.", "The gap in r²SCAN+rVV10 is typically 20 to 30% too narrow, by our tests."], "caution": "Some of these results are doubtful; see the notes after them.", "structure": {"cell": {"a": 7.421, "c": 11.952}, "sites": [["In", "8b", 0, 0.2388, 0], ["Se", "8b", 0, 0.24, 0.2171], ["S", "4a", 0, 0, 0.6297]], "relaxed_in": "r²SCAN+rVV10", "starting_structure": "a calculated one from the Alexandria database"}, "values": {"static_permittivity": 7.93, "electronic_permittivity": 4.93, "ionic_permittivity": 3.01, "refractive_index": 2.22, "principal_refractive_indices": [2.188, 2.235, 2.235], "birefringence": 0.047, "reflectance_below_the_gap": 0.143, "electronic_polarisability_Å3_per_formula_unit": 22.3, "static_permittivity_tensor": [[8.36, 0, 0], [0, 8.36, 0], [0, 0, 7.07]], "electronic_permittivity_tensor": [[4.99, 0, 0], [0, 4.99, 0], [0, 0, 4.79]], "born_charges_e": [{"site": "In", "mean": 2.55, "tensor": [[1.77, 0, 0], [0, 3.42, 0.33], [0, 0.83, 2.47]]}, {"site": "Se", "mean": -1.71, "tensor": [[-1.81, 0, 0], [0, -1.49, -0.75], [0, -0.59, -1.83]]}, {"site": "S", "mean": -1.68, "tensor": [[-3.0, 0, 0], [0, -0.76, 0], [0, 0, -1.27]]}], "infrared_active_frequencies_cm-1": [39, 55, 79, 107, 164, 192, 197, 200, 202, 307, 342], "permittivity_that_each_adds": [0.06, 0.66, 0.04, 0.25, 1.03, 0.31, 0.12, 0.12, 0.05, 0.07, 0.3], "other_optical_frequencies_cm-1": [31, 65, 73, 140, 153, 163, 208, 216, 304], "highest_polar_longitudinal_frequency_cm-1": 359}, "ground_state": {"method": "r²SCAN+rVV10", "program": "dft", "energy_above_hull_meV_per_atom": 86, "magnetic_order": "none"}, "notes_on_the_results": {"notes": ["Of the 3.01 that the ions add to the mean permittivity, 1.03 comes from the vibration at 164 cm⁻¹ (kinetic energy 60% Se and 39% In), 0.66 from that at 55 cm⁻¹ (39% S, 34% In and 26% Se) and 0.31 from that at 192 cm⁻¹ (62% Se and 29% In). The polar vibrations' mean frequency, weighted by what each adds and taken over inverse squares, is 99 cm⁻¹. That leaves out those under 55 cm⁻¹, which together add only 0.06.", "The lowest optical vibration's kinetic energy is 61% In and 39% Se, and the highest one's 84% S and 15% In.", "The stiffness against its softest strain is too small, or too uncertain, to tell whether the structure is mechanically stable."]}, "run_times": {"this_property": ["r²SCAN+rVV10 finite-difference Γ-point phonons with their ground state (10 atoms, 75 k-points): 1.7 min on 16 vCPUs (Intel Xeon).", "r²SCAN DFPT permittivity and Born charges with their ground state (10 atoms, 75 k-points, 75-point k-mesh for the density and further k-points of its own for the field's response): 24 s on 16 vCPUs (AMD EPYC).", "Together these used 33 vCPU-minutes."]}}